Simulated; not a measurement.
{"formula": "CaCu3Ti4O12", "space_group": "Im-3", "property": "surface energy and band edges", "of": {"face": "(3 1 0)", "terminations": ["Cu (out of Cu2Ti2), with 3 O at 0.76 Å beneath it as cut", "O, with CuTi2 (out of Cu2Ti2) at 0.63 Å and O at 1.26 Å beneath it as cut"]}, "method": {"name": "r²SCAN on a slab", "program": "dft"}, "notes": ["The cut isn't flat, but goes round some atoms.", "The cut breaks 9.3 Ti–O (1.96 Å), 8.1 Ca–O (2.60 Å) and 5.8 Cu–O (1.96 Å) bonds per nm², besides 8.1 Cu–O (2.79 Å) contacts, for the two new faces together.", "The slab's two sides differ, so its energy and stress are their means, and any pair of numbers is in the order of the terminations.", "The slab is bare and stoichiometric. A learned potential (PET-OMat) chose its cut.", "The remaining notes are on the crystal's structure and ground state.", "r²SCAN can choose the wrong magnetic order, or give one to a crystal that really has none."], "caution": "Some of these results are doubtful; see the notes after them.", "structure": {"cell": {"a": 7.387}, "sites": [["Ca", "2a", 0, 0, 0], ["Cu", "6b", 0, 0.5, 0.5], ["Ti", "8c", 0.25, 0.25, 0.25], ["O", "24g", 0, 0.1777, 0.3032]], "relaxed_in": "r²SCAN", "starting_structure": "a measured one from the Crystallography Open Database", "slab": {"atoms": 320, "thickness_A": 18.7, "surface_cell": {"a": 7.39, "b": 23.36, "gamma": 90.0}}}, "values": {"mean_surface_energy_J_per_m2": null, "ionisation_energy_eV": null, "electron_affinity_eV": null}, "ground_state": {"method": "r²SCAN", "program": "dft", "energy_above_hull_meV_per_atom": 11, "magnetic_order": "antiferromagnetic"}, "notes_on_the_results": {"notes": ["As cut, the slab has an electric field inside, from a polar cut or from charge that passes between its sides, and it wasn't relaxed. Another termination of this face needn't have one. Such a field tilts a slab's levels, and makes its energy depend on its thickness. So its figures are unreliable, and none is given as a value.", "The remaining notes are on the crystal's structure and ground state.", "Without a U, the gap in r²SCAN of a compound with moments on an open d shell can be several times too narrow."], "on_the_method": {"known_error": "None applies, since it gives no value."}}, "run_times": {"this_property": ["The learned potential PET-OMat, first guess at the structure, which DFT may not use (40 atoms): 13 s on 4 vCPUs (Intel Xeon).", "The learned potential PET-OMat, screening and relaxations of candidate slabs, 6 runs: from 10 s (at most 96 atoms) to 6.6 min (at most 200 atoms, 1 face) on 16 vCPUs, summing to 17 min.", "r²SCAN single point, 14 runs (spin-polarised): from 73 s (80 atoms, 6 k-points, cell with vacuum) to 22 min (240 atoms, 4 k-points, cell with vacuum) on 16 vCPUs (AMD EPYC), summing to 1.7 h.", "r²SCAN single point, 4 runs (40 atoms, spin-polarised): from 45 s (33 k-points) to 72 s (32 k-points) on 4 vCPUs (AMD EPYC), summing to 3.7 min.", "r²SCAN single point, 4 runs (spin-polarised, cell with vacuum): from 37 min (240 atoms, 30 k-points) to 85 min (320 atoms, 24 k-points) on 32 vCPUs (Intel Xeon), summing to 3.5 h.", "r²SCAN single point, 3 runs (40 atoms, spin-polarised): from 2.9 min (108 k-points) to 7.0 min (576 k-points) on 4 vCPUs (Intel Xeon), summing to 14 min.", "r²SCAN relaxation in a fixed cell, 3 runs (spin-polarised, cell with vacuum): from 1.9 min (80 atoms, 6 k-points, 6 steps) to 8.9 min (160 atoms, 4 k-points, 8 steps) on 16 vCPUs (AMD EPYC), summing to 14 min.", "r²SCAN relaxation in a fixed cell, 2 runs (240 atoms, spin-polarised, cell with vacuum, 8 steps): 13 min (6 k-points) and 29 min (12 k-points) on 32 vCPUs (AMD EPYC).", "r²SCAN single point with band energies (120 atoms, 12 k-points, bands at 14 k-points, spin-polarised, cell with vacuum): 5.0 min on 16 vCPUs (AMD EPYC).", "r²SCAN single point with band energies (40 atoms, 3×3×3 k-mesh, bands at 1 k-point, spin-polarised): 26 s on 4 vCPUs (AMD EPYC).", "r²SCAN single point with band energies (240 atoms, 30 k-points, bands at 14 k-points, spin-polarised, cell with vacuum): 72 min on 32 vCPUs (Intel Xeon).", "HSE06 single point with band energies (40 atoms, 3×3×3 k-mesh, bands at 3 k-points, spin-polarised): 43 s on 32 vCPUs (AMD EPYC).", "HSE06 single point (80 atoms, 6 k-points, spin-polarised, cell with vacuum): 12 min on 16 vCPUs (AMD EPYC).", "Together these used 215 vCPU-hours.", "These runs were for 6 cuts of its faces together."]}}